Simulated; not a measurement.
{"formula": "YMgInGa", "space_group": "Pmmm", "property": "electric field gradients and quadrupole couplings", "method": {"name": "r²SCAN", "program": "dft", "known_error": "In our tests on 74 crystals, 83 quadrupole couplings of various elements lay typically 10% from the measured ones, and within 25% four times in five, though small ones can be far off."}, "notes": ["The gradients are for atoms at rest. Vzz is the tensor's principal value of largest size. A coupling is the size of eQVzz/h, for the isotope's tabulated quadrupole moment Q (Stone, IAEA, INDC(NDS)-0833, 2021).", "Spin–orbit coupling is left out, which can move the gradients at and beside In. In our tests it moved some heavy elements' by next to nothing, and Bi's in Bi₂Se₃ by over half."], "caution": "Some of these results are doubtful; see the notes after them.", "values": {"sites": {"Y": {"Vzz_1e21_V_per_m2": 1.67, "asymmetry": 0.94}, "Mg": {"Vzz_1e21_V_per_m2": 0.63, "asymmetry": 0.69, "isotope": "25Mg", "quadrupole_coupling_size_MHz": 3.06, "highest_NQR_line_MHz": 0.851}, "In": {"Vzz_1e21_V_per_m2": -12.1, "asymmetry": 0.93, "isotope": "115In", "quadrupole_coupling_size_MHz": 226, "highest_NQR_line_MHz": 34.9}, "Ga": {"Vzz_1e21_V_per_m2": 7.74, "asymmetry": 0.78, "Vzz_axis": "along c", "isotope": "69Ga", "quadrupole_coupling_size_MHz": 32.0, "highest_NQR_line_MHz": 17.5}}}, "structure": {"cell": {"a": 4.346, "b": 4.447, "c": 4.577}, "sites": [["Y", "1a", 0, 0, 0], ["Mg", "1g", 0, 0.5, 0.5], ["In", "1d", 0.5, 0, 0.5], ["Ga", "1f", 0.5, 0.5, 0]], "relaxed_in": "r²SCAN", "starting_structure": "a calculated one from the Alexandria database"}, "ground_state": {"method": "r²SCAN", "program": "dft", "energy_above_hull_meV_per_atom": 58, "magnetic_order": "none"}, "notes_on_the_results": {"notes": ["By Löwdin's projections, Ga's p orbital along the axis of Vzz holds 0.71 electrons, and the two across it 0.90 each on average. These counts move charge from anions to cations, so they compare only between sites with like neighbours, and to about 0.03 electron. In our tests an imbalance of under 0.2 electron followed the gradient poorly.", "At Y, Mg and In, a coarser mesh of k-points may change the gradient by up to a quarter, or by 0.04 × 10²¹ V/m² where it is small.", "Where the asymmetry is near 1, Vzz's sign and axis say little."]}, "run_times": {"this_property": ["r²SCAN single point with electric field gradients, 2 runs (4 atoms): 11 s (4,394 k-points) and 31 s (11,016 k-points) on 16 vCPUs.", "r²SCAN single point (4 atoms, 2,420 k-points): 35 s on 4 vCPUs (AMD EPYC).", "Together these used 14 vCPU-minutes."]}}